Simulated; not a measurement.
{"property": "XPS core-level shifts at a defect", "host": "quartz-type GeO₂", "formula": "GeO2", "space_group": "P3_121", "defect": "an interstitial H", "symbol": "H_i(+1)", "charge": 1, "series": ["Core-level shifts of the host's atoms around an interstitial guest in quartz-type GeO₂"], "method": "Every value is calculated by DFT, and not measured, in the plane-wave PAW program VASP 6.6.1. The cell has 126 sites, on a lattice from r²SCAN in our DFT code, with one mean-value k-point, a cutoff of 410 eV, a finer grid for the density than usual and the PAW files Ge_d_GW, H and O. The start is the lowest state of this charge in an earlier search of many sites, shapes and spins, in r²SCAN and HSE06. Its relaxation is in the meta-GGA r²SCAN, as a closed shell. That state's bonds, charges and core levels are used to choose at most three atoms, within 5.5 Å of the defect. On that structure, r²SCAN, the screened hybrid HSE06 and the GGA PBEsol give each one's binding energy as the difference of two total energies (ΔSCF), without and with a whole core hole. Its electron leaves the cell, the valence electrons relax, and the atoms and the other core electrons are held. The hole has no spin, and there is no spin–orbit coupling. Such an energy holds a constant of the PAW file, so only its shift is given, from a reference in the same supercell. Our own code aligns each cell with the perfect one by its far atoms' core levels, and takes out the potential of a charged defect's images, as Kumagai and Oba's point charges (Phys. Rev. B 89, 195205) in the crystal's calculated static permittivity. Bader charges are from critic2, with the smooth valence density summed in the whole density's basins, so they can differ from all-electron ones. The warm-ups start from neutral atoms' density, which in a charged cell draws a harmless warning from VASP's mixer (BRMIX).", "definitions": "A positive shift is to a higher binding energy. It's that between two peaks of one sample, with one Fermi level, in the limit of few defects. A defect that moves the Fermi level also moves all the peaks together, which isn't counted. A charged defect's own potential is counted, with no screening by free carriers or by a nearby defect of the other sign. The initial-state part is from the Kohn–Sham core level in the ground state, and the screening part is the rest, which is negative where the electrons screen the hole better than at the reference. The final state is the one that an SCF with a closed shell reached, and there are no satellites, widths or intensities. Few atoms lie beside a dilute defect, so a shift doesn't show that its peak could be seen. A small v is a vacancy.", "lab_check": "This method missed its lab check, whose mark was a mean miss of 25%. On 36 shifts of a host's atom with one or two known bonds changed, r²SCAN's mean miss was 0.63 eV, or 56% of the measured shifts' mean size (59% in HSE06 and 52% in PBEsol). Of the 34 that were measured at 0.3 eV or more, it gave 33 the right sign and 1 almost no shift, but it gave the smaller shift of Si–H in silicon the wrong sign. All are lines of O, C, Si, Ge or As, so no metal's line was checked, and none was measured at a lone defect in a bulk crystal. They are of the same bond at a surface, at an interface or in a film, where its strain, screening and charge differ. Our shift was too large in 13 of the 14 where our defect was charged (mostly O–H), and too small in 15 of the 22 where it was neutral. On 6 shifts between two forms of a guest, mostly in heavily doped or implanted samples, r²SCAN's mean miss was 2.55 eV (89%), with every sign right. Most of that miss is from two shifts in SiO₂ between forms of opposite charge, which it made about 2.5 times too large.", "known_error": "In our tests in r²SCAN, a cell about twice as large moved 35 shifts at 16 charged defects by a mean 0.02 eV (1.5% of their mean size) and at most 0.08, and 12 shifts at 6 neutral ones by a mean 0.04 eV (6%) and at most 0.15, at a deep defect in silicon. A cutoff of 600 eV with harder PAW files for the light elements moved 20 shifts by a mean 0.01 eV (0.7%). Like atoms' core levels in the perfect cells differ by up to 0.04 eV, and mostly by under 0.01, so a shift of under 0.1 eV means little. Searching 61 defects again, with three times the random moves, found a lower state at 7 of their 183 stable charges (4%).", "notes": ["H has no core level."], "lines": [{"line": "O 1s", "atom": "O2", "which": "an O that is bonded to H, and is on or near a site of its own, 1.0 Å from the nearest part of the defect", "neighbours_in_r²SCAN": "1 H at 1.00 Å and 2 Ge at 1.88 to 1.90 Å", "Bader_charge_in_r²SCAN_e": -1.3, "against": "the line of O in the perfect crystal", "shift_eV": {"r²SCAN": 3.1, "HSE06": 3.16, "PBEsol": 2.93}, "agreement_between_methods": "The three methods agree on the sign. They span 0.23 eV, or 8% of their mean size.", "parts_in_r²SCAN_eV": {"initial_state": 2.78, "screening": 0.32}, "alignment_and_images_included_in_r²SCAN_eV": 0.57, "reference_sites_in_r²SCAN": [{"neighbours": "2 Ge at 1.75 to 1.76 Å", "Bader_charge_e": -1.26}]}, {"line": "Ge 2p", "atom": "Ge5", "which": "of the Ge at and around the defect, the one with the largest initial-state shift, which is on or near a site of its own, 2.4 Å from the nearest part of the defect", "neighbours_in_r²SCAN": "4 O at 1.72 to 1.90 Å", "Bader_charge_in_r²SCAN_e": 2.5, "against": "the line of Ge in the perfect crystal", "shift_eV": {"r²SCAN": 1.31, "HSE06": 1.36, "PBEsol": 1.25}, "agreement_between_methods": "The three methods agree on the sign. They span 0.11 eV, or 8% of their mean size.", "parts_in_r²SCAN_eV": {"initial_state": 1.32, "screening": -0.01}, "alignment_and_images_included_in_r²SCAN_eV": 0.55, "reference_sites_in_r²SCAN": [{"neighbours": "4 O at 1.75 to 1.76 Å", "Bader_charge_e": 2.52}]}], "structure_in_r²SCAN": {"shape": "One H lies between the sites, with 1 O at 1.00 Å.", "largest_force_eV_per_Å": 0.02, "triplet_above_the_closed_shell_at_this_structure_and_k_point_eV": 4.44, "nearest_and_most_shifted_atoms": {"columns": "atom, x, y and z (Å from the defect's middle), Bader charge (e), and initial-state shift (eV; Ge 2p and O 1s) from its own site in the perfect crystal, or for one of the defect's own atoms from its reference", "rows": ["H1 0.000 0.000 0.000 +0.70 –", "O2 0.859 0.482 0.163 -1.30 +2.78", "O3 -1.688 -0.915 -0.355 -1.27 +0.98", "Ge4 2.105 -0.724 0.884 +2.50 +1.31", "Ge5 1.130 1.830 -1.141 +2.50 +1.32", "O6 0.986 -1.949 1.386 -1.25 +0.89", "O7 0.278 1.129 -2.475 -1.25 +0.92", "O8 0.380 -2.284 -1.507 -1.26 +0.61", "Ge9 -1.277 -2.521 -0.993 +2.51 +0.68", "O10 -1.966 -0.176 2.330 -1.26 +0.56", "Ge11 -2.907 -0.576 0.905 +2.51 +0.65", "O12 -1.469 2.367 1.365 -1.27 +0.63", "O13 3.087 -0.999 -0.518 -1.24 +0.89", "O14 -2.151 2.029 -1.520 -1.26 +0.61", "O15 0.598 3.305 -0.428 -1.25 +0.91", "Ge16 -1.354 1.386 2.826 +2.52 +0.53", "O17 2.821 1.914 -1.473 -1.25 +0.90"]}, "primitive_cell_Å": ["4.9873 0.0000 0.0000", "-2.4936 4.3191 0.0000", "0.0000 0.0000 5.6746"], "supercell_matrix": [[0, 1, -2], [2, -1, 0], [-3, -2, 0]], "nearest_image_Å": 12.4}, "run_times": ["r²SCAN relaxation in VASP, with core levels and a triplet's single point (127 atoms): 1,746 s on 16 vCPUs (AMD EPYC).", "r²SCAN relaxation of the perfect cell in VASP, with core levels (126 atoms): 855 s on 16 vCPUs (AMD EPYC).", "r²SCAN single point in VASP, and its Bader charges in critic2, 2 runs (126 to 127 atoms): 386 to 512 s each on 16 vCPUs (AMD EPYC, Intel Xeon).", "r²SCAN single points without a core hole and with each, in VASP, from a semilocal warm-up, 3 runs (126 to 127 atoms): 588 to 727 s each on 16 vCPUs (AMD EPYC).", "HSE06 single point without a core hole, in VASP, from a semilocal warm-up, 2 runs (126 to 127 atoms): 1,327 to 1,356 s each on 16 vCPUs (AMD EPYC).", "HSE06 single point with a core hole, in VASP, from a semilocal warm-up, 4 runs (126 to 127 atoms): 948 to 1,717 s each on 16 vCPUs (AMD EPYC).", "PBEsol single points without a core hole and with each, in VASP, from a semilocal warm-up, 3 runs (126 to 127 atoms): 282 to 443 s each on 16 vCPUs (AMD EPYC).", "PBEsol single point without a core hole, in VASP, from a semilocal warm-up (126 atoms): 123 s on 16 vCPUs (AMD EPYC)."]}